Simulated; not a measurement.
{"formula": "C12H36Br2P4Tc", "space_group": "I-42m", "property": "relaxed structure and formation energy", "method": {"name": "r²SCAN+rVV10", "program": "dft", "known_error": "On molecular and organic crystals with hydrogen in our tests, none with a Hubbard U, it put 14 formation energies 0.1 eV per atom below their measured enthalpies, and made volumes 5% too small, on average. Its competing phases and elements may have used any of our builds. Put on one zero, their energies agreed within 0.13 meV per atom in nine of ten, but about one magnetic run in fifty ended in another state."}, "notes": ["The hull is built from a list of measured and predicted phases of these elements, in the same method. Most of those were relaxed by a learned potential and then loosely by DFT, which in a few left the potential's cell as it was.", "In our tests the cohesive energies of 22 transition metals missed by 0.4 eV per atom on average, and a compound carries its elements' errors in proportion.", "The density takes Tc's mass number as 98.", "The formation energy leaves out zero-point energy, which matters with so much hydrogen.", "The cohesive energy is relative to free atoms, and not to free molecules.", "The groups are judged by their atoms' distances, and leave out bonds to metals.", "A label such as C1 counts that element's sites, in the structure's order.", "Our list of phases has no other structure of this formula, so none was compared.", "Technetium has no stable isotope, so this crystal is radioactive.", "Without a U, the gap in r²SCAN+rVV10 of a compound with moments on an open d shell can be several times too narrow.", "r²SCAN+rVV10 can choose the wrong magnetic order, or give one to a crystal that really has none."], "caution": "Some of these results are doubtful; see the notes after them.", "structure": {"cell": {"a": 9.357, "c": 11.96}, "sites": [["Tc", "2a", 0, 0, 0], ["C", "8i", 0.2338, 0.2338, 0.4138], ["C", "16j", 0.1262, 0.3347, 0.1164], ["P", "8i", 0.1795, 0.1795, 0.0326], ["H", "8i", 0.1549, 0.1549, 0.441], ["H", "16j", 0.05, 0.4006, 0.0714], ["H", "16j", 0.0754, 0.2965, 0.1928], ["H", "16j", 0.1008, 0.2803, 0.6378], ["H", "16j", 0.1813, 0.3141, 0.3621], ["Br", "4e", 0, 0, 0.2187]], "relaxed_in": "r²SCAN+rVV10", "before_relaxation": {"source": "a measured one from the Crystallography Open Database", "space_group": "I-42m", "cell": {"a": 9.477, "c": 12.123}, "sites": [["Tc", "2a", 0, 0, 0], ["C", "8i", 0.2364, 0.2364, 0.4135], ["C", "16j", 0.1262, 0.3321, 0.113], ["P", "8i", 0.1785, 0.1785, 0.0306], ["H", "8i", 0.164, 0.164, 0.434], ["H", "16j", 0.0628, 0.392, 0.0696], ["H", "16j", 0.0776, 0.3003, 0.1798], ["H", "16j", 0.1139, 0.2896, 0.6335], ["H", "16j", 0.189, 0.293, 0.373], ["Br", "4e", 0, 0, 0.2138]]}}, "values": {"formation_energy_eV_per_atom": -0.251, "energy_above_hull_meV_per_atom": 39, "cohesive_energy_eV_per_atom": 3.89, "band_gap_eV": 0.76, "gap_is_direct": true, "least_direct_gap_eV": 0.76, "density_g_per_cm3": 1.78, "volume_Å3_per_atom": 9.52, "magnetic_order": "ferromagnetic", "kind_of_order_is_decided_in_this_method": false, "net_moment_μB_per_formula_unit": 1.0, "covalent_groups_of_non_metals_per_formula_unit": {"C3H9P": 4}, "dimensions_of_bonding": 0, "is_polar": false, "nearest_neighbours_Å": {"C–H": 1.09, "C–P": 1.83, "Tc–P": 2.41, "Tc–Br": 2.62}, "neighbours": {"Tc": "4 P at 2.41 Å and 2 Br at 2.62 Å [TcP₄Br₂ octahedron, angles 81 to 99°]", "C1 and C2": "3 H at 1.09 Å and 1 P at 1.83 Å", "P": "3 C at 1.83 Å and 1 Tc at 2.41 Å", "H1, H2, H3, H4 and H5": "1 C at 1.09 Å", "Br": "1 Tc at 2.62 Å"}, "lowest_mixture_of_other_formulas": [{"formula": "C4H12PBr", "space_group": "P6_3mc", "share_of_atoms": 0.654, "formation_energy_eV_per_atom": -0.288}, {"formula": "CH4", "space_group": "I-43m", "share_of_atoms": 0.273, "formation_energy_eV_per_atom": -0.258, "structure_is_from": "the Materials Project"}, {"formula": "Tc2P3", "space_group": "C2/m", "share_of_atoms": 0.03, "formation_energy_eV_per_atom": -0.611, "structure_is_from": "the Materials Project"}, {"formula": "TcP3", "space_group": "Pnma", "share_of_atoms": 0.024, "formation_energy_eV_per_atom": -0.537, "structure_is_from": "the Materials Project"}, {"formula": "C", "share_of_atoms": 0.018}], "energy_above_that_mixture_meV_per_atom": 39}, "measured": ["Measured at 150 K: a = 9.477 Å and c = 12.123 Å (Poineau et al., Dalton Transactions, 2009; COD 7002849). The relaxed volume is 3.8% smaller. In the measured cell, the relaxed fractional coordinates put every atom but H within 0.06 Å of its measured place, and every H within 0.26 Å. A measured place of H is often rough, above all where it was found with X-rays, which hardly see H and put it too near the atom that it is bonded to."], "notes_on_the_results": {"notes": ["DFT reaches this structure both by itself and after a learned potential has taken the relaxation's first steps. No distortion of lower symmetry was looked for, except any that an order of spins or orbitals brings, so the crystal may be unstable against one.", "The strongest bonds, judged by their lengths, form separate TcC₁₂P₄H₃₆Br₂ groups, and the shortest contact between those is H–H at 2.08 Å. Between atoms other than H it is C–C at 3.81 Å.", "The formation energy is relative to hcp Tc, graphite, black P (measured enthalpies usually start from red P or else from white P, which lies higher), H₂ molecules and solid Br₂.", "The relaxed crystal is itself among the listed phases, one from the Materials Project, and the Materials Project or the COD lists a sample in its space group.", "The magnetic order is undecided, since the lowest states are too close to rank with confidence.", "A distortion to a lower symmetry strains the crystal by up to 1.2% and shifts atoms by up to 0.09 Å, which is averaged out in the structure that is given.", "The band gap is direct, at the zone-boundary point k = (0.5, 0.5, 0). Both edges of the gap belong to the minority spin. Here k is in the reciprocal axes of the conventional cell."]}, "run_times": {"relaxation_and_ground_state": ["The learned potential PET-MAD, first guess at the structure, which DFT may not use (55 atoms): 27 s on 4 vCPUs (AMD EPYC).", "r²SCAN+rVV10 single point, 5 runs (spin-polarised): from 30 s (55 atoms, 16 k-points) to 56 s (110 atoms, 32 k-points, light settings) on 16 vCPUs (AMD EPYC), summing to 3.0 min.", "r²SCAN+rVV10 relaxation, 3 runs (55 atoms, spin-polarised): from 2.3 min (192 k-points, 2 steps) to 7.0 min (75 k-points, 13 steps) on 16 vCPUs (AMD EPYC), summing to 12 min.", "r²SCAN+rVV10 single point, 4 runs: from 9 s (55 atoms, 75 k-points, light settings) to 34 s (110 atoms, 32 k-points, spin-polarised, light settings) on 16 vCPUs (AMD EPYC), summing to 83 s.", "r²SCAN+rVV10 relaxation, 3 runs (110 atoms, spin-polarised): from 37 s (45 k-points, 2 steps) to 2.4 min (32 k-points, 10 steps) on 16 vCPUs (AMD EPYC), summing to 3.9 min.", "r²SCAN+rVV10 single point with band energies, 2 runs (55 atoms, 75 k-points, spin-polarised): 27 s (bands at 4 k-points) and 55 s (bands at 47 k-points) on 16 vCPUs (AMD EPYC).", "Together these used 5.9 vCPU-hours."]}}